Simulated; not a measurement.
{"formula": "La2Pd2Se", "space_group": "R-3m", "property": "plasma frequency and Fermi velocity", "method": {"name": "r²SCAN+rVV10", "program": "The DFT code and BoltzTraP2 26.3.1", "known_error": "In our tests on 28 metals, its plasma frequencies missed the measured ones by 13% in the median and were mostly too high, most of all in the magnets Fe and FeSn, at 1.7 and 2.6 times the measured."}, "notes": ["BoltzTraP2 interpolated the bands from 438 irreducible k-points. The sums over the Fermi surface are at 300 K, without spin–orbit coupling. The plasma frequency is Drude's, unscreened. All electrons are taken to have one mean free path λ, which isn't calculated. Correlations that make electrons heavier are left out."], "caution": "Some of these results are doubtful; see the notes after them.", "values": {"plasma_frequency_eV": 0.84, "rms_fermi_velocity_1e5_m_per_s": 2.52, "resistivity_times_mean_free_path_1e-16_ohm_m2": 193, "lowest_plasma_frequency_eV": 0.76, "highest_plasma_frequency_eV": 0.97, "resistivity_times_mean_free_path_along_best_axis_1e-16_ohm_m2": 150, "resistivity_times_mean_free_path_along_worst_axis_1e-16_ohm_m2": 225}, "structure": {"cell": {"a": 4.331, "c": 23.76}, "sites": [["La", "6c", 0, 0, 0.4157], ["Pd", "6c", 0, 0, 0.1854], ["Se", "3a", 0, 0, 0]], "relaxed_in": "r²SCAN+rVV10", "starting_structure": "a calculated one from the Alexandria database"}, "ground_state": {"method": "r²SCAN+rVV10", "program": "dft", "energy_above_hull_meV_per_atom": 77, "magnetic_order": "none"}, "notes_on_the_results": {"notes": ["The plasma frequency is 0.76 eV in the ab plane and 0.97 along c, with a root mean square of 0.84. On their own k-mesh, these sums have 0.11 states per eV and atom at the Fermi level.", "The resistivity times λ is 225 × 10⁻¹⁶ Ω m² in the ab plane and 150 along c, with a harmonic mean of 193.", "In this method it has few carriers, whose number rests on a slight overlap of the bands, so these figures are only rough."]}, "run_times": {"this_property": ["r²SCAN+rVV10 single point with band energies, 2 runs (5 atoms, 392 k-points): 12 s (bands at 169 k-points) and 15 s (bands at 66 k-points) on 4 vCPUs.", "r²SCAN+rVV10 single point with band energies, 3 runs (5 atoms, 392 k-points): from 7 s (bands at 320 k-points) to 11 s (bands at 438 k-points) on 16 vCPUs (AMD EPYC), summing to 26 s.", "BoltzTraP2, band interpolation and Boltzmann transport, 3 runs (5 atoms, 2 bands): from 3 s (66 irreducible k-points) to 5 s (438 irreducible k-points) on 4 vCPUs (AMD EPYC), summing to 11 s.", "Together these used 9.5 vCPU-minutes."]}}